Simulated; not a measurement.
{"molecule": "ZrCl3(StBu)", "what": "The cross section and rate for the ionisation of (tert-butanethiolato)trichlorozirconium by electrons, with its polarisability, in the gas", "formula": "C4H9Cl3SZr", "ligands": {"StBu": "tert-butanethiolato"}, "about": "Each species is calculated as one molecule in vacuum, in its lowest form found. Molecules are chosen to fill series, and some have never been made.", "series": ["The ions of MCl3(StBu), in the gas", "The ions of ZrCl3X, in the gas"], "method": {"structure": "The lowest form found of the neutral, a singlet, from starts that the learned potential OrbMol-v2 proposed. It was relaxed in ωB97X-D3(BJ), in PySCF.", "cross_section": "The binary-encounter-Bethe (BEB) model of Kim and Rudd (Phys. Rev. A 50, 3954), a formula with no fitted constant, on the binding and kinetic energies of Hartree–Fock orbitals from PySCF 2.15.1. Those are in def2-TZVP. The level with the largest share (96%) of the orbital that ωB97X-D3(BJ)'s ion lacks is moved to ωB97M-V's vertical ionisation energy, as is any that lies above that, and the others keep Hartree–Fock's energies, which are often too deep. The rates depend strongly on those levels, so they're rougher than the peak. It's the total over all the ions that a collision gives, but leaves out excitation followed by autoionisation. Orbitals of like energies are listed together. Atoms beyond Ne have that basis uncontracted, and SBKJC core potentials, after Huo and Kim (Chem. Phys. Lett. 319, 576). Ionisation from those cores is left out.", "on_G₀W₀'s_levels": "The same sum, on ωB97X-D3(BJ)'s orbitals in that basis, with their binding energies from PySCF's G₀W₀ (density-fitted, by analytic continuation), and with no level moved. Each estimates a band of the photoelectron spectrum, without spin–orbit coupling, though beyond about 20 eV a real band often breaks up into satellites. Levels that DFT puts deeper than 40 eV only keep DFT's energies, and are marked so. A level's make-up is Löwdin's, in the free atoms' orbitals.", "dipole_and_polarisability": "ωB97M-V without its VV10 term, in PySCF, with all electrons in x2c-TZVPPall and diffuse functions. The polarisability is the electronic part alone, from the dipole in small static fields."}, "checks_against_measurements": ["On 1 measured peak cross section of a transition metal's compound, BEB on Hartree–Fock's levels is off by 0.30 Å² (2.0%), but that is too few to judge. BEB on G₀W₀'s levels is off by 9.7%.", "The rates, and the cross sections away from the peak, aren't checked.", "On 23 measured first photoelectron bands of transition metals' compounds (mostly closed shells), G₀W₀ is off by a mean of 0.25 eV (2.6%) and at most 0.7 eV, which passes the limit of 5% that was set beforehand. Their deeper levels aren't checked.", "On 16 measured polarisabilities (of hydrides, halides, three metallocenes and OsO4), ωB97M-V is off by a mean of 0.31 Å³ (3.6%), which passes the limit of 6% that was set beforehand, as do its trends. It had no case like this one, so this counts as unchecked."], "vertical_ionisation_energy_eV": {"ωB97M-V": 9.36, "PBE0-D3(BJ)": 9.2, "r²SCAN-D4": 9.13, "B2GP-PLYP-D3(BJ)": 9.34}, "Hartree–Fock_orbitals_[binding_eV,kinetic_eV,electrons]": [[10.2, 21.2, 2, "moved to the ionisation energy"], [11.2, 24.8, 2], [12.5, 28.4, 2], [12.7, 24.4, 4], [12.9, 23.1, 2], [13.5, 24.0, 6], [13.8, 29.3, 4], [14.3, 25.9, 6], [14.8, 27.9, 2], [15.5, 26.1, 4], [17.1, 25.9, 4], [17.3, 23.1, 2], [20.4, 33.2, 2], [25.4, 19.0, 2], [26.1, 34.6, 4], [29.3, 16.1, 6], [30.9, 32.0, 2], [43.8, 40.4, 6], [71.2, 27.8, 2], [306.3, 435.9, 8]], "BEB_cross_section_Å²": {"10 eV": 0.124, "12 eV": 0.611, "15 eV": 2.88, "20 eV": 9.05, "30 eV": 17.6, "50 eV": 24.5, "70 eV": 25.9, "100 eV": 25.1, "200 eV": 19.7, "500 eV": 11.4, "1000 eV": 6.87}, "its_peak": {"eV": 72, "Å²": 25.9}, "BEB_rate_coefficient_for_Maxwellian_electrons_m³_per_s": {"kT = 2 eV": {"value": 4.7e-16, "with_the_methods'_highest_and_lowest_ionisation_energies": [4.7e-16, 5.1e-16]}, "kT = 3 eV": {"value": 4.3e-15, "with_the_methods'_highest_and_lowest_ionisation_energies": [4.3e-15, 4.5e-15]}, "kT = 5 eV": {"value": 3.1e-14, "with_the_methods'_highest_and_lowest_ionisation_energies": [3.1e-14, 3.2e-14]}, "kT = 10 eV": {"value": 1.7e-13, "with_the_methods'_highest_and_lowest_ionisation_energies": [1.7e-13, 1.7e-13]}}, "on_G₀W₀'s_levels": {"G₀W₀_levels_[binding_eV,kinetic_eV,electrons,make-up]": [[9.6, 22.3, 2, "76% S 3p"], [10.4, 25.7, 2, "71% S 3p"], [11.7, 24.1, 2, "98% Cl 3p"], [11.8, 27.4, 4, "48% Cl 3p, 22% C 2p"], [12.0, 23.6, 2, "89% Cl 3p"], [12.3, 24.0, 2, "79% Cl 3p"], [12.6, 25.5, 4, "59% Cl 3p"], [12.6, 30.1, 2, "46% C 2p, 29% Cl 3p"], [13.0, 27.1, 6, "63% Cl 3p"], [13.3, 25.4, 2, "70% Cl 3p"], [13.7, 27.8, 2, "43% C 2p, 30% H 1s"], [14.5, 26.4, 4, "57% C 2p, 32% H 1s"], [15.8, 26.5, 4, "66% C 2p, 26% H 1s"], [16.0, 23.4, 2, "53% C 2p, 22% H 1s"], [18.3, 34.1, 2, "33% C 2p, 25% C 2s"], [21.6, 20.3, 2, "51% S 3s, 21% C 2p"], [22.9, 35.1, 4, "46% C 2s, 32% H 1s"], [24.4, 16.2, 6, "89% Cl 3s"], [26.4, 32.2, 2, "60% C 2s"], [38.3, 40.3, 6, "97% Zr 4p"], [62.6, 27.9, 2, "97% Zr 4s", "DFT's"], [280.3, 435.5, 8, "99% C 1s", "DFT's"]], "BEB_cross_section_Å²": {"10 eV": 0.0728, "12 eV": 0.747, "15 eV": 4.42, "20 eV": 11.6, "30 eV": 21.2, "50 eV": 28.6, "70 eV": 29.8, "100 eV": 28.5, "200 eV": 22.1, "500 eV": 12.7, "1000 eV": 7.61}, "its_peak": {"eV": 69, "Å²": 29.8}, "BEB_rate_coefficient_for_Maxwellian_electrons_m³_per_s": {"kT = 2 eV": 6.5e-16, "kT = 3 eV": 5.8e-15, "kT = 5 eV": 4e-14, "kT = 10 eV": 2.1e-13}, "agreement": "Its first level, at 9.59 eV, is 2% above ωB97M-V's vertical ionisation energy. Its peak is 15% above that on Hartree–Fock's levels, and its rate at kT = 3 eV is 35% above theirs."}, "in_ωB97M-V": {"dipole_moment_D": 3.14, "mean_polarisability_Å³": 23.1}, "atoms_in_ωB97X-D3(BJ)_Å": "Zr 0.000 0.000 0.000; Cl 1.613 -0.712 1.530; Cl -2.064 -1.002 0.430; Cl -0.203 2.298 0.156; C -0.812 -2.487 -3.119; C 0.562 -2.154 -2.534; C 1.674 -2.493 -3.531; C 0.790 -2.905 -1.220; S 0.644 -0.321 -2.266; H -0.869 -3.565 -3.344; H -1.617 -2.238 -2.411; H -0.988 -1.929 -4.051; H 1.656 -3.572 -3.753; H 1.539 -1.942 -4.474; H 2.663 -2.238 -3.121; H 0.768 -3.992 -1.402; H -0.012 -2.710 -0.485; H 1.762 -2.653 -0.772", "run_times": ["ωB97X-D3(BJ) relaxations of a neutral species, with its vibrations, and its single points in four functionals and with spin–orbit coupling, and its ions at that structure, its Hartree–Fock orbitals and its dipole in small fields, in PySCF (18 atoms): 967 s on 16 vCPUs (Intel Xeon).", "ωB97X-D3(BJ) single points of a neutral and its cation, with the neutral's Hartree–Fock orbitals and G0W0 levels, in PySCF (18 atoms): 382 s on 16 vCPUs (AMD EPYC)."]}